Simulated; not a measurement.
{"material": "Pnma NiGe(101) on P6₃/mmc Ta₂AlC(0001)", "family": "joints between two conductors", "design": {"substrate": "Ta2AlC", "film": "NiGe", "fit": 1}, "method": "One abrupt interface between two stoichiometric slabs in vacuum, at 0 K, with the film strained to the substrate. Each crystal was relaxed beforehand in r²SCAN+rVV10 in VASP. The learned potential PET-MAD ranked its faces and endings, and with D3 chose the arrangement, and but for a ferromagnet set the film's thinning and inner displacements and each slab's far face, which DFT holds as they are. r²SCAN+rVV10 in our DFT code (PAW, 480 eV, dipole correction) relaxed up to 6 Å on each side of the interface, and the same atoms of each slab alone, for up to three pairs of endings. The values are those of the pair with the highest work of separation less what its two cuts cost in the potential.", "check_against_measurements": {"summary": "The works were compared with published values for 30 pairs. The 6 pairs of solid elements, whose values rest on estimated surface energies, were 0.27 J/m² off (root mean square), but the 24 of a metal on a carbide, nitride or boride, mostly measured as liquid drops and then raised by 28% (the median by which the solid metals' calculated surface energies exceed their liquids' measured surface tensions), were 1.3 J/m² too high on average, and their differences hardly beat predicting none (1.15 against 1.26 J/m²). The work functions of 41 faces, nearly all of elements, were 0.31 eV off, and 0.11 eV too low on average. Works between other compounds, and the distance, are unchecked. About a fifth of the library was added after this comparison: most of its magnets, ordered alloys and semimetals, every crystal of over 24 atoms, and those with Pr, Nd or a noble gas.", "properties": {"work of separation": {"bar": "missed, with an error in a change of 1.18 J/m², against a bar of 0.45 and 1.44 for predicting no change", "least_change_taken_as_resolved": "1.45 J/m²"}, "contact potential": {"bar": "missed, with an error in a change of 0.41 eV, against a bar of 0.30 and 0.82 for predicting no change", "least_change_taken_as_resolved": "0.45 eV"}}}, "known_limit": "Where a line on other endings gives only their values, their warnings weren't printed. Such an ending may have a field, charge in its bands, next to no gap or rearranged atoms, as about half of those in a test of junctions did.", "warnings": ["Nothing tests whether the two crystals would react, or whether this interface could be grown. Other faces, endings or oxygen contents can give very different values."], "substrate": {"formula": "Ta2AlC", "space_group": "P6_3/mmc", "lattice_lengths_A": [3.068, 3.068, 13.912], "face": "(0001)", "cells_in_the_ending": 1, "outer_planes_before_relaxing": "Ta, C at 1.3 Å, Ta at 2.5 Å", "bare_work_function_eV": 5.15}, "film": {"formula": "NiGe", "space_group": "Pnma", "lattice_lengths_A": [5.315, 3.426, 5.777], "face": "(101)", "cells_in_the_ending": 1, "outer_planes_before_relaxing": "Ni₂Ge, Ge at 0.8 Å, Ge at 1.6 Å, Ni₂Ge at 2.4 Å", "bare_work_function_eV": 4.68}, "fit": "4 cells of NiGe(101) on 14 of Ta₂AlC(0001), with [10-1] along [5-4-10], in 114.1 Å² and 208 atoms; the film is strained by +3.4% and +2.6% in the plane and −1.8% along its normal", "values": {"work_of_separation_J_per_m2": 4.58, "shortest_distance_across_A": 2.4, "contact_potential_eV": -0.47}, "standard_errors": {"work_of_separation_J_per_m2": 0.03, "contact_potential_eV": 0.1, "shortest_distance_across_A": 0.06}, "definitions": {"work_of_separation_J_per_m2": "The energy to part the interface into two relaxed slabs, with the film still strained.", "shortest_distance_across_A": "The shortest distance between an atom of the substrate and one of the film.", "contact_potential_eV": "The film's work function less the substrate's, on the bare faces that join.", "standard_errors": "Rough allowances for tied endings, a field in a slab or charge in r²SCAN's bands. They aren't statistical, and leave out the method's own error."}, "search": ["the learned potential PET-MAD, with D3's dispersion, relaxed 64 placings of 4 pairs of endings, and has a work of separation of 4.73 J/m² for this one", "Ta₂AlC ends, before relaxing and in one cell of its face, in Ta, C at 1.3 Å, Ta at 2.5 Å", "NiGe ends, before relaxing and in one cell of its face, in Ni₂Ge, Ge at 0.8 Å, Ge at 1.6 Å, Ni₂Ge at 2.4 Å"], "other_endings": ["in the same DFT with NiGe ending in Ge, Ni₂Ge at 0.8 Å, Ni₂Ge at 2.3 Å, which ranks 0.01 J/m² behind: contact potential −0.26 eV and work of separation 4.52 J/m²", "another pair of endings ties with the first, in this ranking or in the potential's alone, so its values could have come first"], "bonding": "shortest distance across 2.40 Å (Ni–Ta, the film's atom first); contacts within 1.17 times their covalent radii and 0.7 Å of both atoms' shortest: Ni–Ta 17.5 per nm² at 2.40–3.16 Å, Ge–Ta 18.4 per nm² at 2.62–3.26 Å", "structure": {"cell_A": [[-1.534, 7.97, 0.0], [-13.805, -2.657, 0.0], [0.0, 0.0, 38.4]], "symbols": "Al Ta C Ta Al Ta C Ta Al Ta C Ta Al Ta C Ta Al Ta C Ta Al Ta C Ta Al Ta C Ta Al Ta C Ta Al Ta C Ta Al Ta C Ta Al Ta C Ta Al Ta C Ta Al Ta C Ta Al Ta C Ta Al Ta C Ta Al Ta C Ta Al Ta C Ta Al Ta C Ta Al Ta C Ta Al Ta C Ta Al Ta C Ta Al Ta C Ta Al Ta C Ta Al Ta C Ta Al Ta C Ta Al Ta C Ta Al Ta C Ta Al Ta C Ta Ni Ni Ge Ge Ge Ge Ni Ni Ni Ni Ge Ge Ge Ge Ni Ni Ni Ni Ge Ge Ge Ge Ni Ni Ni Ni Ge Ge Ge Ge Ni Ni Ni Ni Ge Ge Ge Ge Ni Ni Ni Ni Ge Ge Ge Ge Ni Ni Ni Ni Ge Ge Ge Ge Ni Ni Ni Ni Ge Ge Ge Ge Ni Ni Ni Ni Ge Ge Ge Ge Ni Ni Ni Ni Ge Ge Ge Ge Ni Ni Ni Ni Ge Ge Ge Ge Ni Ni Ni Ni Ge Ge Ge Ge Ni Ni", "substrate_atoms": 112, "positions_from_the_learned_potential_A": [[-12.27, 1.77, 7.37], [-10.74, 0.89, 9.59], [-12.27, -0.0, 10.84], [-12.27, 1.77, 12.11], [-10.74, 0.89, 14.33], [-12.29, 1.79, 16.49], [-12.26, 0.01, 17.77], [-10.74, 0.95, 18.94], [-13.8, 4.42, 7.37], [-12.27, 3.54, 9.59], [-13.8, 2.66, 10.84], [-13.81, 4.43, 12.11], [-12.27, 3.54, 14.33], [-13.82, 4.48, 16.55], [-13.79, 2.69, 17.76], [-12.25, 3.59, 18.99], [-9.2, 1.77, 7.37], [-7.67, 0.89, 9.59], [-9.2, -0.0, 10.84], [-9.2, 1.77, 12.11], [-7.67, 0.89, 14.33], [-9.18, 1.78, 16.5], [-9.22, 0.0, 17.72], [-7.69, 0.8, 19.03], [-10.74, 4.42, 7.37], [-9.2, 3.54, 9.59], [-10.74, 2.66, 10.84], [-10.74, 4.43, 12.11], [-9.2, 3.54, 14.33], [-10.74, 4.45, 16.5], [-10.75, 2.69, 17.68], [-9.22, 3.5, 18.98], [-10.74, -0.89, 7.37], [-9.2, -1.77, 9.59], [-12.27, 5.31, 10.84], [-10.74, -0.89, 12.11], [-9.2, -1.77, 14.33], [-10.76, -0.88, 16.52], [-12.27, 5.36, 17.78], [-9.21, -1.72, 19.03], [-6.14, 1.77, 7.37], [-4.6, 0.89, 9.59], [-6.14, -0.0, 10.84], [-6.14, 1.77, 12.11], [-4.6, 0.89, 14.33], [-6.1, 1.76, 16.57], [-6.15, -0.05, 17.82], [-4.62, 0.82, 19.1], [-7.67, 4.42, 7.37], [-6.14, 3.54, 9.59], [-7.67, 2.66, 10.84], [-7.67, 4.43, 12.11], [-6.14, 3.54, 14.33], [-7.65, 4.4, 16.53], [-7.64, 2.62, 17.81], [-6.11, 3.51, 19.12], [-7.67, -0.89, 7.37], [-7.67, 6.2, 9.59], [-9.2, 5.31, 10.84], [-7.67, -0.89, 12.11], [-7.67, 6.2, 14.33], [-7.66, -0.91, 16.52], [-9.23, 5.28, 17.75], [-7.73, 6.1, 19.03], [-3.07, 1.77, 7.37], [-1.54, 0.89, 9.59], [-3.07, -0.0, 10.84], [-3.07, 1.77, 12.11], [-1.53, 0.89, 14.33], [-3.05, 1.76, 16.58], [-3.07, -0.01, 17.85], [-1.54, 0.86, 19.19], [-4.6, 4.42, 7.37], [-3.07, 3.54, 9.59], [-4.6, 2.66, 10.84], [-4.6, 4.43, 12.11], [-3.07, 3.54, 14.33], [-4.59, 4.39, 16.58], [-4.57, 2.62, 17.88], [-3.01, 3.56, 19.1], [-6.14, 7.08, 7.37], [-4.6, 6.2, 9.59], [-6.14, 5.31, 10.84], [-6.14, 7.08, 12.11], [-4.6, 6.2, 14.33], [-6.13, 7.06, 16.58], [-6.13, 5.26, 17.81], [-4.62, 6.18, 19.07], [-13.8, -0.89, 7.37], [-12.27, -1.77, 9.59], [-15.34, 5.31, 10.84], [-13.81, -0.89, 12.11], [-12.27, -1.77, 14.33], [-13.82, -0.89, 16.56], [-13.8, -2.6, 17.85], [-12.25, -1.72, 19.17], [-1.53, 4.42, 7.37], [-13.81, 0.89, 9.59], [-1.53, 2.66, 10.84], [-1.53, 4.43, 12.11], [-13.81, 0.89, 14.33], [-1.55, 4.44, 16.53], [-1.52, 2.65, 17.83], [-13.78, 0.91, 18.95], [-3.07, 7.08, 7.37], [-1.54, 6.2, 9.59], [-3.07, 5.31, 10.84], [-3.07, 7.08, 12.11], [-1.53, 6.2, 14.33], [-3.06, 7.09, 16.6], [-3.06, 5.31, 17.84], [-1.48, 6.25, 19.03], [-13.27, 4.49, 30.91], [-10.79, 0.86, 30.89], [-12.82, 2.15, 31.03], [-12.19, -1.13, 30.49], [-11.6, 5.1, 29.48], [-10.98, 1.86, 28.83], [-13.01, 3.15, 28.73], [-10.52, -0.51, 28.72], [-12.6, 0.98, 27.24], [-11.63, 5.28, 27.17], [-12.15, -1.35, 27.18], [-13.06, 3.4, 26.45], [-10.92, 1.56, 25.61], [-10.3, -1.64, 24.91], [-12.35, -0.34, 24.94], [-11.41, 3.97, 24.88], [-13.5, 5.52, 23.32], [-10.94, 1.85, 23.3], [-13.02, 3.16, 23.28], [-12.45, -0.05, 22.64], [-11.93, 5.82, 21.46], [-11.07, 2.64, 21.11], [-13.48, 4.12, 21.14], [-10.57, 0.16, 21.24], [-2.92, 6.49, 30.91], [-14.24, 0.19, 30.89], [-2.47, 4.14, 31.03], [-1.84, 0.86, 30.49], [-15.05, 4.43, 29.48], [-14.43, 1.2, 28.83], [-2.66, 5.14, 28.73], [-13.97, -1.18, 28.72], [-2.24, 2.98, 27.24], [-15.09, 4.62, 27.17], [-1.8, 0.64, 27.18], [-2.71, 5.39, 26.45], [-14.37, 0.92, 25.63], [-13.76, -2.32, 24.93], [-1.98, 1.69, 24.99], [-14.81, 3.33, 24.89], [-3.2, 7.63, 23.34], [-14.48, 1.2, 23.33], [-2.67, 5.3, 23.33], [-2.14, 2.0, 22.7], [-13.79, -2.48, 21.56], [-0.97, 4.75, 21.16], [-2.95, 6.32, 21.15], [-14.26, -0.23, 21.14], [-6.37, 5.82, 30.91], [-3.88, 2.19, 30.89], [-5.92, 3.47, 31.03], [-5.29, 0.2, 30.49], [-4.69, 6.42, 29.48], [-4.07, 3.19, 28.83], [-6.11, 4.48, 28.73], [-3.62, 0.82, 28.72], [-5.7, 2.31, 27.24], [-4.73, 6.61, 27.17], [-5.25, -0.02, 27.18], [-6.16, 4.73, 26.45], [-4.03, 2.92, 25.64], [-3.41, -0.28, 24.98], [-5.48, 1.0, 25.04], [-4.48, 5.35, 24.92], [-5.04, -0.91, 23.35], [-4.07, 3.35, 23.37], [-6.14, 4.72, 23.35], [-5.42, 1.42, 22.83], [-3.4, -0.28, 21.5], [-4.41, 4.4, 21.23], [-6.35, 5.79, 21.19], [-3.92, 2.08, 21.15], [-9.82, 5.16, 30.91], [-7.33, 1.52, 30.89], [-9.37, 2.81, 31.03], [-8.74, -0.47, 30.49], [-8.15, 5.76, 29.48], [-7.52, 2.53, 28.83], [-9.56, 3.82, 28.73], [-7.07, 0.15, 28.72], [-9.15, 1.65, 27.24], [-8.18, 5.95, 27.17], [-8.7, -0.69, 27.18], [-9.61, 4.06, 26.45], [-7.49, 2.26, 25.64], [-6.9, -1.0, 24.87], [-8.89, 0.36, 24.9], [-7.94, 4.66, 24.92], [-8.6, -1.59, 23.16], [-7.5, 2.7, 23.36], [-9.62, 3.98, 23.31], [-8.74, 0.82, 22.56], [-6.93, -0.9, 21.42], [-7.72, 3.83, 21.23], [-9.83, 4.84, 21.09], [-6.9, 1.64, 21.13]], "relaxed_positions_A": [[-12.27, 1.77, 7.37], [-10.74, 0.89, 9.59], [-12.27, -0.0, 10.84], [-12.27, 1.77, 12.11], [-10.74, 0.89, 14.33], [-12.29, 1.79, 16.5], [-12.27, 0.01, 17.81], [-10.73, 0.95, 18.96], [-13.8, 4.42, 7.37], [-12.27, 3.54, 9.59], [-13.8, 2.66, 10.84], [-13.81, 4.43, 12.11], [-12.27, 3.54, 14.33], [-13.83, 4.47, 16.58], [-13.8, 2.69, 17.77], [-12.25, 3.55, 19.03], [-9.2, 1.77, 7.37], [-7.67, 0.89, 9.59], [-9.2, -0.0, 10.84], [-9.2, 1.77, 12.11], [-7.67, 0.89, 14.33], [-9.19, 1.77, 16.5], [-9.23, 0.01, 17.74], [-7.74, 0.85, 19.06], [-10.74, 4.42, 7.37], [-9.2, 3.54, 9.59], [-10.74, 2.66, 10.84], [-10.74, 4.43, 12.11], [-9.2, 3.54, 14.33], [-10.76, 4.46, 16.53], [-10.75, 2.68, 17.71], [-9.22, 3.53, 18.96], [-10.74, -0.89, 7.37], [-9.2, -1.77, 9.59], [-12.27, 5.31, 10.84], [-10.74, -0.89, 12.11], [-9.2, -1.77, 14.33], [-10.77, -0.88, 16.55], [-12.27, 5.35, 17.84], [-9.2, -1.72, 19.04], [-6.14, 1.77, 7.37], [-4.6, 0.89, 9.59], [-6.14, -0.0, 10.84], [-6.14, 1.77, 12.11], [-4.6, 0.89, 14.33], [-6.13, 1.75, 16.58], [-6.17, -0.03, 17.85], [-4.63, 0.86, 19.11], [-7.67, 4.42, 7.37], [-6.14, 3.54, 9.59], [-7.67, 2.66, 10.84], [-7.67, 4.43, 12.11], [-6.14, 3.54, 14.33], [-7.66, 4.42, 16.55], [-7.66, 2.63, 17.82], [-6.1, 3.52, 19.12], [-7.67, -0.89, 7.37], [-7.67, 6.2, 9.59], [-9.2, 5.31, 10.84], [-7.67, -0.89, 12.11], [-7.67, 6.2, 14.33], [-7.67, -0.89, 16.53], [-9.22, 5.31, 17.77], [-7.72, 6.14, 19.06], [-3.07, 1.77, 7.37], [-1.54, 0.89, 9.59], [-3.07, -0.0, 10.84], [-3.07, 1.77, 12.11], [-1.53, 0.89, 14.33], [-3.07, 1.75, 16.61], [-3.08, -0.01, 17.89], [-1.55, 0.89, 19.19], [-4.6, 4.42, 7.37], [-3.07, 3.54, 9.59], [-4.6, 2.66, 10.84], [-4.6, 4.43, 12.11], [-3.07, 3.54, 14.33], [-4.6, 4.41, 16.58], [-4.58, 2.63, 17.88], [-3.01, 3.55, 19.09], [-6.14, 7.08, 7.37], [-4.6, 6.2, 9.59], [-6.14, 5.31, 10.84], [-6.14, 7.08, 12.11], [-4.6, 6.2, 14.33], [-6.14, 7.07, 16.59], [-6.14, 5.28, 17.84], [-4.62, 6.17, 19.1], [-13.8, -0.89, 7.37], [-12.27, -1.77, 9.59], [-15.34, 5.31, 10.84], [-13.81, -0.89, 12.11], [-12.27, -1.77, 14.33], [-13.82, -0.9, 16.6], [-13.81, -2.62, 17.9], [-12.24, -1.73, 19.18], [-1.53, 4.42, 7.37], [-13.81, 0.89, 9.59], [-1.53, 2.66, 10.84], [-1.53, 4.43, 12.11], [-13.81, 0.89, 14.33], [-1.55, 4.43, 16.55], [-1.52, 2.65, 17.85], [-13.78, 0.92, 18.96], [-3.07, 7.08, 7.37], [-1.54, 6.2, 9.59], [-3.07, 5.31, 10.84], [-3.07, 7.08, 12.11], [-1.53, 6.2, 14.33], [-3.08, 7.09, 16.61], [-3.06, 5.31, 17.86], [-1.48, 6.24, 19.06], [-13.26, 4.56, 30.92], [-10.78, 0.93, 30.9], [-12.81, 2.22, 31.04], [-12.18, -1.06, 30.5], [-11.59, 5.17, 29.49], [-10.97, 1.93, 28.84], [-13.01, 3.22, 28.74], [-10.51, -0.44, 28.73], [-12.59, 1.05, 27.25], [-11.63, 5.35, 27.18], [-12.14, -1.28, 27.19], [-13.05, 3.47, 26.46], [-10.92, 1.64, 25.65], [-10.29, -1.56, 24.94], [-12.35, -0.26, 24.9], [-11.4, 4.05, 24.86], [-13.46, 5.48, 23.36], [-10.89, 1.79, 23.31], [-12.98, 3.1, 23.3], [-12.39, -0.13, 22.58], [-11.91, 5.78, 21.5], [-11.03, 2.63, 21.14], [-13.47, 4.09, 21.15], [-10.47, 0.13, 21.25], [-2.91, 6.56, 30.92], [-14.23, 0.26, 30.9], [-2.46, 4.21, 31.04], [-1.83, 0.93, 30.5], [-15.04, 4.5, 29.49], [-14.42, 1.27, 28.84], [-2.65, 5.21, 28.74], [-13.97, -1.11, 28.73], [-2.24, 3.05, 27.25], [-15.08, 4.69, 27.18], [-1.79, 0.71, 27.19], [-2.7, 5.46, 26.46], [-14.36, 1.0, 25.68], [-13.74, -2.24, 24.96], [-1.96, 1.76, 24.98], [-14.82, 3.39, 24.9], [-3.15, 7.54, 23.41], [-14.4, 1.13, 23.37], [-2.63, 5.21, 23.35], [-2.07, 1.91, 22.68], [-13.8, -2.54, 21.61], [-0.94, 4.7, 21.2], [-2.92, 6.24, 21.16], [-14.22, -0.28, 21.11], [-6.36, 5.89, 30.92], [-3.88, 2.25, 30.9], [-5.91, 3.54, 31.04], [-5.28, 0.27, 30.5], [-4.69, 6.49, 29.49], [-4.07, 3.26, 28.84], [-6.1, 4.55, 28.74], [-3.61, 0.89, 28.73], [-5.69, 2.38, 27.25], [-4.72, 6.68, 27.18], [-5.24, 0.05, 27.19], [-6.15, 4.8, 26.46], [-4.01, 2.99, 25.7], [-3.39, -0.23, 25.0], [-5.46, 1.07, 25.05], [-4.47, 5.41, 24.91], [-5.01, -1.02, 23.41], [-4.02, 3.27, 23.43], [-6.09, 4.61, 23.37], [-5.31, 1.31, 22.83], [-3.37, -0.38, 21.59], [-4.38, 4.31, 21.26], [-6.3, 5.66, 21.19], [-3.85, 2.01, 21.15], [-9.81, 5.23, 30.92], [-7.33, 1.59, 30.9], [-9.36, 2.88, 31.04], [-8.73, -0.4, 30.5], [-8.14, 5.83, 29.49], [-7.52, 2.6, 28.84], [-9.55, 3.89, 28.74], [-7.06, 0.22, 28.73], [-9.14, 1.72, 27.25], [-8.18, 6.02, 27.18], [-8.69, -0.62, 27.19], [-9.6, 4.13, 26.46], [-7.49, 2.32, 25.67], [-6.91, -0.93, 24.92], [-8.89, 0.44, 24.85], [-7.93, 4.72, 24.9], [-8.56, -1.68, 23.2], [-7.47, 2.62, 23.38], [-9.57, 3.91, 23.31], [-8.62, 0.74, 22.49], [-6.83, -1.0, 21.54], [-7.71, 3.73, 21.22], [-9.77, 4.84, 21.09], [-6.69, 1.61, 21.08]], "largest_force_eV_per_A": 0.063}, "run_times": ["structure search with the learned potential PET-MAD and D3 (208 atoms): 401 s on 16 vCPUs (Intel Xeon).", "r²SCAN+rVV10 relaxation of a slab in our DFT code, 5 runs (96 to 208 atoms): 46 to 1,884 s each on 16 vCPUs (AMD EPYC, Intel Xeon).", "r²SCAN+rVV10 single point of a slab in our DFT code, 5 runs (96 to 208 atoms): 47 to 418 s each on 16 vCPUs (AMD EPYC, Intel Xeon)."]}